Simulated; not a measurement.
{"series": "A free film of a compound in the phase monoclinic (P2₁/c) with (101) faces, 8 layers of cations thick, at its crystal's own lattice, with 3 × (H2O taken up) on each face of the cell", "what_changes": "the compound", "about": "These values are gathered from the members' own records, and the series may have further members that aren't given here. A pair of members is compared in the methods that have both. The methods disagree on it if two put it in opposite orders, each by more than any stated margin, and it's otherwise too close to tell if one is within that margin. Signs are counted likewise. A percentage is null where the mean size is within the margin. Agreement between methods doesn't show that they're right.", "quantities": [{"quantity": "the mean surface energy of its two faces, against free H2O at 0 K, in J/m²", "methods_and_checks": ["Single points, in VASP unless another code is named, on r²SCAN+rVV10 structures that the learned potential PET-MAD searched, at 0 K with static nuclei. One-shot HSE06 is HSE06's energy and levels on r²SCAN+rVV10's orbitals, without self-consistency. r²SCAN+rVV10's adsorption energies of water, with no vibrations, against 10 heats measured on oxides' powders: 39% off on average (our mark is 25%), and 10 are too large in size; the changes between them are 59% off (mark 50%), and 26 of 33 go the right way. This missed our marks. r²SCAN+rVV10's adsorption energies of water and ammonia, with no vibrations, against 6 from thermal desorption off single faces of TiO2 and MgO: 24% off on average (our mark is 25%), and 5 are too large in size; the changes between them are 40% off (mark 50%), and 6 of 6 go the right way. This met our marks. r²SCAN+rVV10's surface energies with water, against 7 measured on powders: 62% off on average (our mark is 25%), and 0 are too large in size; the changes between them are 92% off (mark 50%), and 13 of 17 go the right way. This missed our marks. A search with twice the effort, from another seed, found a lower form, by over 0.02 J/m², in 3 of 34 films with an ending or moved ions that keep their phase. The largest gain was 0.09 J/m², or 8% of their mean surface energy. The records give the forms so found, but a film with no such start may have missed as much."], "members": [{"member": "HfO2", "r²SCAN+rVV10": 0.076, "r²SCAN": -0.009, "PBEsol": -0.042, "LDA": -0.234, "one-shot HSE06": 0.043}, {"member": "ZrO2", "r²SCAN+rVV10": 0.065, "r²SCAN": -0.011, "PBEsol": -0.036, "LDA": -0.213, "one-shot HSE06": 0.042}, {"member": "Hf0.5Zr0.5O2", "note": "The bare film that its change counts from lies on another cut of the crystal, so that change includes rearranging the film from one cut to the other.", "r²SCAN+rVV10": 0.064, "r²SCAN": -0.017, "PBEsol": -0.045, "LDA": -0.229, "one-shot HSE06": 0.034}], "agreement": {"margin": 0.02, "all methods": {"on_each_member's_sign": {"agree": 0, "disagree": 3}, "on_each_pair's_order": {"agree": 0, "disagree": 0, "too_close_to_tell": 3}}, "r²SCAN against r²SCAN+rVV10": {"on_each_member's_sign": {"agree": 0, "disagree": 0, "too_close_to_tell": 3}, "on_each_pair's_order": {"agree": 0, "disagree": 0, "too_close_to_tell": 3}, "mean_difference": -0.0807, "mean_absolute_difference_as_percent_of_the_mean_size": 118.0, "mean_absolute_difference_in_changes_between_members_as_percent_of_their_mean_size": null}, "PBEsol against r²SCAN+rVV10": {"on_each_member's_sign": {"agree": 0, "disagree": 3}, "on_each_pair's_order": {"agree": 0, "disagree": 0, "too_close_to_tell": 3}, "mean_difference": -0.109, "mean_absolute_difference_as_percent_of_the_mean_size": 160.0, "mean_absolute_difference_in_changes_between_members_as_percent_of_their_mean_size": null}, "LDA against r²SCAN+rVV10": {"on_each_member's_sign": {"agree": 0, "disagree": 3}, "on_each_pair's_order": {"agree": 0, "disagree": 0, "too_close_to_tell": 3}, "mean_difference": -0.294, "mean_absolute_difference_as_percent_of_the_mean_size": 429.8, "mean_absolute_difference_in_changes_between_members_as_percent_of_their_mean_size": null}, "one-shot HSE06 against r²SCAN+rVV10": {"on_each_member's_sign": {"agree": 3, "disagree": 0}, "on_each_pair's_order": {"agree": 0, "disagree": 0, "too_close_to_tell": 3}, "mean_difference": -0.0287, "mean_absolute_difference_as_percent_of_the_mean_size": 42.0, "mean_absolute_difference_in_changes_between_members_as_percent_of_their_mean_size": null}}}, {"quantity": "the film's energy over the compound's usual crystal, against free H2O at 0 K, in meV per cation", "methods_and_checks": ["Single points, in VASP unless another code is named, on r²SCAN+rVV10 structures that the learned potential PET-MAD searched, at 0 K with static nuclei. One-shot HSE06 is HSE06's energy and levels on r²SCAN+rVV10's orbitals, without self-consistency. r²SCAN+rVV10's adsorption energies of water, with no vibrations, against 10 heats measured on oxides' powders: 39% off on average (our mark is 25%), and 10 are too large in size; the changes between them are 59% off (mark 50%), and 26 of 33 go the right way. This missed our marks. r²SCAN+rVV10's adsorption energies of water and ammonia, with no vibrations, against 6 from thermal desorption off single faces of TiO2 and MgO: 24% off on average (our mark is 25%), and 5 are too large in size; the changes between them are 40% off (mark 50%), and 6 of 6 go the right way. This met our marks. r²SCAN+rVV10's surface energies with water, against 7 measured on powders: 62% off on average (our mark is 25%), and 0 are too large in size; the changes between them are 92% off (mark 50%), and 13 of 17 go the right way. This missed our marks. A search with twice the effort, from another seed, found a lower form, by over 0.02 J/m², in 3 of 34 films with an ending or moved ions that keep their phase. The largest gain was 0.09 J/m², or 8% of their mean surface energy. The records give the forms so found, but a film with no such start may have missed as much."], "members": [{"member": "HfO2", "r²SCAN+rVV10": 24.1, "r²SCAN": -3.0, "PBEsol": -13.5, "LDA": -74.5, "one-shot HSE06": 13.8}, {"member": "ZrO2", "r²SCAN+rVV10": 21.2, "r²SCAN": -3.7, "PBEsol": -11.8, "LDA": -68.9, "one-shot HSE06": 13.5}, {"member": "Hf0.5Zr0.5O2", "note": "The bare film that its change counts from lies on another cut of the crystal, so that change includes rearranging the film from one cut to the other.", "r²SCAN+rVV10": 20.5, "r²SCAN": -5.5, "PBEsol": -14.6, "LDA": -73.6, "one-shot HSE06": 10.8}], "agreement": {"margin": 3.0, "all methods": {"on_each_member's_sign": {"agree": 0, "disagree": 3}, "on_each_pair's_order": {"agree": 0, "disagree": 0, "too_close_to_tell": 3}}, "r²SCAN against r²SCAN+rVV10": {"on_each_member's_sign": {"agree": 0, "disagree": 2, "too_close_to_tell": 1}, "on_each_pair's_order": {"agree": 0, "disagree": 0, "too_close_to_tell": 3}, "mean_difference": -26.0, "mean_absolute_difference_as_percent_of_the_mean_size": 118.5, "mean_absolute_difference_in_changes_between_members_as_percent_of_their_mean_size": null}, "PBEsol against r²SCAN+rVV10": {"on_each_member's_sign": {"agree": 0, "disagree": 3}, "on_each_pair's_order": {"agree": 0, "disagree": 0, "too_close_to_tell": 3}, "mean_difference": -35.2, "mean_absolute_difference_as_percent_of_the_mean_size": 160.6, "mean_absolute_difference_in_changes_between_members_as_percent_of_their_mean_size": null}, "LDA against r²SCAN+rVV10": {"on_each_member's_sign": {"agree": 0, "disagree": 3}, "on_each_pair's_order": {"agree": 0, "disagree": 0, "too_close_to_tell": 3}, "mean_difference": -94.3, "mean_absolute_difference_as_percent_of_the_mean_size": 429.8, "mean_absolute_difference_in_changes_between_members_as_percent_of_their_mean_size": null}, "one-shot HSE06 against r²SCAN+rVV10": {"on_each_member's_sign": {"agree": 3, "disagree": 0}, "on_each_pair's_order": {"agree": 0, "disagree": 0, "too_close_to_tell": 3}, "mean_difference": -9.23, "mean_absolute_difference_as_percent_of_the_mean_size": 42.1, "mean_absolute_difference_in_changes_between_members_as_percent_of_their_mean_size": null}}}, {"quantity": "the film's gap, in eV", "methods_and_checks": ["Single points, in VASP unless another code is named, on r²SCAN+rVV10 structures that the learned potential PET-MAD searched, at 0 K with static nuclei. One-shot HSE06 is HSE06's energy and levels on r²SCAN+rVV10's orbitals, without self-consistency. The crystals' ionisation energies in HSE06, one-shot or self-consistent, against 9 from photoemission on oxides and GaN: 7% off on average (our mark is 10%), and 3 are too large in size; the changes between them are 71% off (mark 50%), and 24 of 27 go the right way. This missed our marks. A search with twice the effort, from another seed, found a lower form, by over 0.02 J/m², in 3 of 34 films with an ending or moved ions that keep their phase. The largest gain was 0.09 J/m², or 8% of their mean surface energy. The records give the forms so found, but a film with no such start may have missed as much. With hydrogen on the faces, the levels depend on which of several nearly tied arrangements is lowest. In 33 of our first 94 watered films with several forms, those within 0.1 eV of each other differed by over 0.5 eV in the vacuum's step, and by up to 1.9 eV, or 30% of an ionisation energy. One-shot gaps are wider than self-consistent ones by 10% in TiO2, 32% in CeO2, and within 5% of them in our other compounds that had both."], "members": [{"member": "HfO2", "r²SCAN+rVV10": 4.87, "one-shot HSE06": 6.08}, {"member": "ZrO2", "r²SCAN+rVV10": 4.53, "one-shot HSE06": 5.71}, {"member": "Hf0.5Zr0.5O2", "note": "The bare film that its change counts from lies on another cut of the crystal, so that change includes rearranging the film from one cut to the other.", "r²SCAN+rVV10": 4.55, "one-shot HSE06": 5.74}], "agreement": {"margin": 0.05, "one-shot HSE06 against r²SCAN+rVV10": {"on_each_member's_sign": {"agree": 3, "disagree": 0}, "on_each_pair's_order": {"agree": 2, "disagree": 0, "too_close_to_tell": 1}, "mean_difference": 1.19, "mean_absolute_difference_as_percent_of_the_mean_size": 25.7, "mean_absolute_difference_in_changes_between_members_as_percent_of_their_mean_size": 8.8}}}, {"quantity": "the crystal's ionisation energy through the film's faces, as their mean, in eV", "methods_and_checks": ["Single points, in VASP unless another code is named, on r²SCAN+rVV10 structures that the learned potential PET-MAD searched, at 0 K with static nuclei. One-shot HSE06 is HSE06's energy and levels on r²SCAN+rVV10's orbitals, without self-consistency. The crystals' ionisation energies in HSE06, one-shot or self-consistent, against 9 from photoemission on oxides and GaN: 7% off on average (our mark is 10%), and 3 are too large in size; the changes between them are 71% off (mark 50%), and 24 of 27 go the right way. This missed our marks. A search with twice the effort, from another seed, found a lower form, by over 0.02 J/m², in 3 of 34 films with an ending or moved ions that keep their phase. The largest gain was 0.09 J/m², or 8% of their mean surface energy. The records give the forms so found, but a film with no such start may have missed as much. With hydrogen on the faces, the levels depend on which of several nearly tied arrangements is lowest. In 33 of our first 94 watered films with several forms, those within 0.1 eV of each other differed by over 0.5 eV in the vacuum's step, and by up to 1.9 eV, or 30% of an ionisation energy. One-shot gaps are wider than self-consistent ones by 10% in TiO2, 32% in CeO2, and within 5% of them in our other compounds that had both."], "members": [{"member": "HfO2", "r²SCAN+rVV10": 6.08, "one-shot HSE06": 6.81}, {"member": "ZrO2", "r²SCAN+rVV10": 6.18, "one-shot HSE06": 6.91}, {"member": "Hf0.5Zr0.5O2", "note": "The bare film that its change counts from lies on another cut of the crystal, so that change includes rearranging the film from one cut to the other.", "r²SCAN+rVV10": 6.13, "one-shot HSE06": 6.86}], "agreement": {"margin": 0.05, "one-shot HSE06 against r²SCAN+rVV10": {"on_each_member's_sign": {"agree": 3, "disagree": 0}, "on_each_pair's_order": {"agree": 1, "disagree": 0, "too_close_to_tell": 2}, "mean_difference": 0.73, "mean_absolute_difference_as_percent_of_the_mean_size": 11.9, "mean_absolute_difference_in_changes_between_members_as_percent_of_their_mean_size": 0.0}}}, {"quantity": "the energy of the change from the bare film, against free H2O at 0 K, in eV for each (H2O taken up)", "methods_and_checks": ["Single points, in VASP unless another code is named, on r²SCAN+rVV10 structures that the learned potential PET-MAD searched, at 0 K with static nuclei. One-shot HSE06 is HSE06's energy and levels on r²SCAN+rVV10's orbitals, without self-consistency. r²SCAN+rVV10's adsorption energies of water, with no vibrations, against 10 heats measured on oxides' powders: 39% off on average (our mark is 25%), and 10 are too large in size; the changes between them are 59% off (mark 50%), and 26 of 33 go the right way. This missed our marks. r²SCAN+rVV10's adsorption energies of water and ammonia, with no vibrations, against 6 from thermal desorption off single faces of TiO2 and MgO: 24% off on average (our mark is 25%), and 5 are too large in size; the changes between them are 40% off (mark 50%), and 6 of 6 go the right way. This met our marks. r²SCAN+rVV10's surface energies with water, against 7 measured on powders: 62% off on average (our mark is 25%), and 0 are too large in size; the changes between them are 92% off (mark 50%), and 13 of 17 go the right way. This missed our marks. A search with twice the effort, from another seed, found a lower form, by over 0.02 J/m², in 3 of 34 films with an ending or moved ions that keep their phase. The largest gain was 0.09 J/m², or 8% of their mean surface energy. The records give the forms so found, but a film with no such start may have missed as much."], "members": [{"member": "HfO2", "r²SCAN+rVV10": -1.739, "r²SCAN": -1.595, "PBEsol": -1.533, "LDA": -1.906, "one-shot HSE06": -1.413}, {"member": "ZrO2", "r²SCAN+rVV10": -1.61, "r²SCAN": -1.475, "PBEsol": -1.422, "LDA": -1.789, "one-shot HSE06": -1.323}, {"member": "Hf0.5Zr0.5O2", "note": "The bare film that its change counts from lies on another cut of the crystal, so that change includes rearranging the film from one cut to the other.", "r²SCAN+rVV10": -1.665, "r²SCAN": -1.528, "PBEsol": -1.473, "LDA": -1.838, "one-shot HSE06": -1.366}], "agreement": {"margin": 0.03, "all methods": {"on_each_member's_sign": {"agree": 3, "disagree": 0}, "on_each_pair's_order": {"agree": 3, "disagree": 0}}, "r²SCAN against r²SCAN+rVV10": {"on_each_member's_sign": {"agree": 3, "disagree": 0}, "on_each_pair's_order": {"agree": 3, "disagree": 0}, "mean_difference": 0.139, "mean_absolute_difference_as_percent_of_the_mean_size": 8.3, "mean_absolute_difference_in_changes_between_members_as_percent_of_their_mean_size": 7.0}, "PBEsol against r²SCAN+rVV10": {"on_each_member's_sign": {"agree": 3, "disagree": 0}, "on_each_pair's_order": {"agree": 3, "disagree": 0}, "mean_difference": 0.195, "mean_absolute_difference_as_percent_of_the_mean_size": 11.7, "mean_absolute_difference_in_changes_between_members_as_percent_of_their_mean_size": 14.0}, "LDA against r²SCAN+rVV10": {"on_each_member's_sign": {"agree": 3, "disagree": 0}, "on_each_pair's_order": {"agree": 3, "disagree": 0}, "mean_difference": -0.173, "mean_absolute_difference_as_percent_of_the_mean_size": 10.4, "mean_absolute_difference_in_changes_between_members_as_percent_of_their_mean_size": 9.3}, "one-shot HSE06 against r²SCAN+rVV10": {"on_each_member's_sign": {"agree": 3, "disagree": 0}, "on_each_pair's_order": {"agree": 3, "disagree": 0}, "mean_difference": 0.304, "mean_absolute_difference_as_percent_of_the_mean_size": 18.2, "mean_absolute_difference_in_changes_between_members_as_percent_of_their_mean_size": 30.2}}}, {"quantity": "the mean surface stress, in N/m", "methods_and_checks": ["Single points, in VASP unless another code is named, on r²SCAN+rVV10 structures that the learned potential PET-MAD searched, at 0 K with static nuclei. One-shot HSE06 is HSE06's energy and levels on r²SCAN+rVV10's orbitals, without self-consistency. It hasn't been checked against measurements. A search with twice the effort, from another seed, found a lower form, by over 0.02 J/m², in 3 of 34 films with an ending or moved ions that keep their phase. The largest gain was 0.09 J/m², or 8% of their mean surface energy. The records give the forms so found, but a film with no such start may have missed as much."], "members": [{"member": "HfO2", "r²SCAN+rVV10": -0.15}, {"member": "ZrO2", "r²SCAN+rVV10": 0.21}, {"member": "Hf0.5Zr0.5O2", "note": "The bare film that its change counts from lies on another cut of the crystal, so that change includes rearranging the film from one cut to the other.", "r²SCAN+rVV10": -0.12}]}]}